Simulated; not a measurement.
{"formula": "TbRhSn", "space_group": "P-62m", "property": "electric field gradients and quadrupole couplings", "method": {"name": "r²SCAN", "program": "our DFT code", "known_error": "In our tests on 74 crystals, 83 quadrupole couplings of various elements lay typically 10% from the measured ones, and within 25% four times in five, though small ones can be far off."}, "notes": ["The gradients are for atoms at rest. Vzz is the tensor's principal value of largest size. A site's number counts its element's sites in the structure's order.", "Spin–orbit coupling is left out, which can move the gradients at and beside Sn. In our tests it moved some heavy elements' by next to nothing, and Bi's in Bi₂Se₃ by over half.", "In our tests on five metals of lanthanides with 4f in the core, each relaxed in both codes, our DFT code's and VASP's gradients at atoms other than the lanthanide and Pt differed by up to a quarter, and small ones and their asymmetries by more.", "The remaining notes are on the crystal's structure and ground state.", "Tb is calculated as trivalent, with its 4f electrons held in the core, so their moment and levels are left out. Its PAW file is pslibrary's, regenerated with an added f projector that was set by agreement with VASP.", "The ground state's values with spin–orbit coupling are our DFT code's without it, plus the changes that VASP finds in r²SCAN, since our DFT code can't add it with our PAW files that hold 4f electrons in the core."], "caution": "Some of these results are doubtful; see the notes after them.", "structure": {"cell": {"a": 7.524, "c": 3.852}, "sites": [["Tb", "3f", 0.4072, 0, 0], ["Rh", "1a", 0, 0, 0], ["Rh", "2d", "1/3", "2/3", 0.5], ["Sn", "3g", 0.7399, 0, 0.5]], "relaxed_in": "r²SCAN", "starting_structure": "a calculated one from the Materials Project"}, "values": {"sites": {"Tb": {"Vzz_1e21_V_per_m2": null}, "Rh1": {"Vzz_1e21_V_per_m2": 7.41, "asymmetry": 0.0, "Vzz_axis": "along c"}, "Rh2": {"Vzz_1e21_V_per_m2": 17.5, "asymmetry": 0.0, "Vzz_axis": "along c"}, "Sn": {"Vzz_1e21_V_per_m2": -7.08, "asymmetry": 0.23}}}, "ground_state": {"method": "r²SCAN", "program": "our DFT code", "energy_above_hull_meV_per_atom": 0, "magnetic_order_without_4f_moments": "none"}, "notes_on_the_results": {"notes": ["In 10²¹ V/m², Vzz comes out as −5.54 (asymmetry 0.58) at Tb. That isn't given as a value, since the 4f electrons are frozen as a round shell, which leaves out their own gradient.", "At Rh1, a coarser mesh of k-points changes the gradient by 6%.", "By Löwdin's projections, Rh1's d orbitals hold 8.47 electrons, and dxy + dx²−y² − (dxz + dyz)/2 − dz² is +0.09, with z along the axis of Vzz; Rh2's d orbitals hold 8.48 electrons, and dxy + dx²−y² − (dxz + dyz)/2 − dz² is −0.04, with z along the axis of Vzz. These counts move charge from anions to cations, so they compare only between sites with like neighbours, and to about 0.03 electron. A positive imbalance makes Vzz more positive, but uneven p orbitals, which aren't counted, often outweigh it.", "At Sn, a coarser mesh of k-points may change the gradient by up to a quarter, or by 0.04 × 10²¹ V/m² where it is small.", "The remaining notes are on the crystal's structure and ground state.", "Learned potentials relaxed some other structures of this formula and put them higher, and DFT didn't calculate them, so one may still be lower."]}, "run_times": {"this_property": ["Our DFT code, r²SCAN single point with electric field gradients (9 atoms, 2,541 k-points): 18 s on 16 vCPUs (AMD EPYC).", "Our DFT code, r²SCAN single point with electric field gradients (9 atoms, 1,377 k-points): 39 s on 4 vCPUs (AMD EPYC).", "Our DFT code, r²SCAN single point (9 atoms, 637 k-points): 40 s on 4 vCPUs (AMD EPYC).", "Together these used 10 vCPU-minutes."]}}